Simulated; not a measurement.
{"pair": "O–Pt", "atomic_numbers": [8, 78], "series": ["Short-range repulsion between O and another atom", "Short-range repulsion between Pt and another atom"], "about": "The energy of two neutral atoms as they're pushed together, over that of the separate atoms in the same method. It sets how an ion scatters and slows in plasma etching, sputtering and implantation. Each value is that of the lowest electronic state found with the nuclei at rest. A real collision can be too fast to stay in that state, and can eject electrons, and in a solid the neighbours change the last few eV.", "method": "All-electron calculations in PySCF, spin-unrestricted, with scalar relativity (spin-free X2C), Gaussian nuclei, density fitting and no spin–orbit coupling. The basis is Dyall's uncontracted all-electron triple-zeta one, to which we added even-tempered diffuse functions, and d and f functions in its gaps. It has no counterpoise correction. Of the functionals, r²SCAN is the main one, and only ωB97M-V has a term for dispersion.", "search": "At each distance r²SCAN searched the spins and the numbers of filled σ, π, δ and φ orbitals, in the like double-zeta basis, with real orbitals and the symmetry C2v. It moved one electron at a time, tried the neighbouring distances' configurations and orbitals, and tried opposite spins on the two atoms. The other methods ranked up to twelve of its configurations within 2 eV of its lowest, in that basis. Its own lowest few and each of theirs were then run in the triple-zeta basis, where each method gives its lowest. They all start from r²SCAN's orbitals, so they can miss a state that it puts higher or lacks, as where Hartree–Fock would part the two spins further, or slide into another of the same symmetry. No solution's stability was tested, so one may be a saddle point, and too high. For each free atom, up to eight within 2 eV were run in every method. A d-block atom was also run from every high-spin filling of its s and d orbitals, and of their hybrids. Under about 100 eV, Hartree–Fock then made a like search of its own for the pair, and gives the lower of its two results. MP2 and CCSD(T) weren't run on that search's states.", "correlated_methods": "CCSD(T) is unrestricted MP2 in the triple-zeta basis, plus the difference between CCSD(T) and MP2 in the double-zeta one, without its highest empty orbitals. For the pair it's the lowest over the configurations that are lowest in r²SCAN, ωB97M-V or MP2. A run with an amplitude over 0.6 has broken down, and isn't counted, for the pair or for an atom. CCSD(T) also needs the same Hartree–Fock determinant in both bases. So under 100 eV it isn't given where a jump in the difference between their MP2 correlation energies suggests otherwise, as at about 0.2% of points. MP2 and CCSD(T) correlate the outer 16 of the 86 electrons, and are given only at distances where a gap still lies between those and the rest. In MP2 tests of four heavy pairs that freeze shallow shells, that raised the repulsion by up to 4% at 20 to 110 eV, and by up to 16% at a few eV.", "formulas": "ZBL, Kr–C and Molière aren't calculations of this pair. They're the general screened Coulomb formulas that simulators of sputtering and implantation use, with the last two on Firsov's screening length, as in SDTrimSP's manual (Mutzke et al., report IPP 2019-02).", "numerical_checks": "A sample of 89 pairs was searched again, about twice as widely. Atoms with open d shells are the hardest to search, and there is one such atom in 39 of those pairs, and two in 14. Of the sample's 1845 distances, the second search was over 0.05 eV lower at 5 (at worst by 0.08 eV, for Mg–La at 2.2 Å, or 4% of its energy of 2.11 eV), and the first at 4 (at worst by 0.12 eV, for Br–Zr at 2 Å, or 7.1% of its energy of -1.67 eV). At 24 test geometries of 12 pairs, a much finer grid, exact integrals on the same density, and dropping fewer nearly dependent functions each moved r²SCAN's repulsion by at most 0.004 eV, and at most 0.7%.", "lab_check": "This sort of pair hasn't been checked against measurements, which we have only for pairs of noble gases. Pairs of noble gases missed our check against 26 curves of 14 pairs, which were fitted to the scattering of fast beams between 1954 and 1974, and mostly come from one review (Leonas, Sov. Phys. Usp. 15, 266 (1973)). At the middles of those curves, from 0.4 to 78 eV, r²SCAN's closest approach is off by a mean 5.4% (the mark was 5%, the signed mean is +3.7% and the worst 13%), CCSD(T)'s by 5.4% and the ZBL formula's by 9.7%. In its changes between pairs, of a mean 0.61 Å, r²SCAN is off by 21% (the mark was a third), with the right sign in 219 of the 222 over 0.1 Å.", "doubts": ["All the methods lack spin–orbit coupling, which is strong in Pt. In rough tests of six pairs with W, Pt, Pb or Bi (smeared r²SCAN without spin, in the double-zeta basis), it raised the repulsion by 8 to 48% at 2 to 5 eV, and moved it by up to 5% near 35 eV, and by at most 0.6% over 200 eV. So the last few eV are probably too low, and the free atom's spin needn't be the real one's."], "free_atoms_in_r²SCAN": {"O": {"spin": 2, "highest_filled_level_eV": -7.9}, "Pt": {"spin": 2, "highest_filled_level_eV": -5.54}}, "energies_eV": [{"distance_Å": 0.2, "r²SCAN": 9730.9, "LDA": 9721.9, "PBE0": 9728.9, "ωB97M-V": 9730.3, "Hartree–Fock": 9727.7, "MP2": 9725.7, "CCSD(T)": 9726.4, "ZBL": 10866.0, "Kr–C": 10144.7, "Molière": 9912.8}, {"distance_Å": 0.25, "r²SCAN": 6004.9, "LDA": 5995.8, "PBE0": 6004.0, "ωB97M-V": 6005.8, "Hartree–Fock": 6006.5, "MP2": 6004.8, "CCSD(T)": 6005.3, "ZBL": 6672.8, "Kr–C": 6230.5, "Molière": 6257.4}, {"distance_Å": 0.3, "r²SCAN": 3888.3, "LDA": 3880.4, "PBE0": 3887.8, "ωB97M-V": 3889.1, "Hartree–Fock": 3891.4, "MP2": 3889.5, "CCSD(T)": 3890.1, "ZBL": 4339.2, "Kr–C": 4051.5, "Molière": 4220.6}, {"distance_Å": 0.35, "r²SCAN": 2597.0, "LDA": 2590.9, "PBE0": 2596.7, "ωB97M-V": 2597.7, "Hartree–Fock": 2598.4, "MP2": 2596.9, "CCSD(T)": 2597.5, "ZBL": 2944.4, "Kr–C": 2744.1, "Molière": 2978.8}, {"distance_Å": 0.4, "r²SCAN": 1799.5, "LDA": 1794.0, "PBE0": 1799.3, "ωB97M-V": 1800.2, "Hartree–Fock": 1800.8, "MP2": 1799.5, "CCSD(T)": 1800.1, "ZBL": 2065.5, "Kr–C": 1917.5, "Molière": 2170.1}, {"distance_Å": 0.45, "r²SCAN": 1285.9, "LDA": 1280.9, "PBE0": 1285.8, "ωB97M-V": 1286.7, "Hartree–Fock": 1287.6, "MP2": 1286.4, "CCSD(T)": 1287.0, "ZBL": 1488.2, "Kr–C": 1373.8, "Molière": 1617.5}, {"distance_Å": 0.5, "r²SCAN": 937.0, "LDA": 932.2, "PBE0": 936.9, "ωB97M-V": 937.8, "Hartree–Fock": 939.0, "MP2": 938.0, "CCSD(T)": 938.5, "ZBL": 1096.1, "Kr–C": 1005.0, "Molière": 1226.0}, {"distance_Å": 0.6, "r²SCAN": 507.1, "LDA": 503.3, "PBE0": 507.0, "ωB97M-V": 507.7, "Hartree–Fock": 508.8, "MP2": 508.1, "CCSD(T)": 508.5, "ZBL": 626.1, "Kr–C": 565.5, "Molière": 729.9}, {"distance_Å": 0.7, "r²SCAN": 280.1, "LDA": 276.9, "PBE0": 280.0, "ωB97M-V": 280.5, "Hartree–Fock": 281.5, "MP2": 280.5, "CCSD(T)": 280.9, "ZBL": 376.8, "Kr–C": 335.2, "Molière": 448.9}, {"distance_Å": 0.8, "r²SCAN": 158.7, "LDA": 155.8, "PBE0": 158.6, "ωB97M-V": 159.0, "Hartree–Fock": 160.5, "MP2": 158.8, "CCSD(T)": 159.3, "ZBL": 235.7, "Kr–C": 206.6, "Molière": 282.3}, {"distance_Å": 0.9, "r²SCAN": 91.29, "LDA": 88.63, "PBE0": 91.35, "ωB97M-V": 91.66, "Hartree–Fock": 93.94, "MP2": 91.28, "CCSD(T)": 92.0, "ZBL": 151.9, "Kr–C": 131.1, "Molière": 180.5}, {"distance_Å": 1.0, "r²SCAN": 51.86, "LDA": 49.38, "PBE0": 52.05, "ωB97M-V": 52.35, "Hartree–Fock": 55.36, "MP2": 51.86, "CCSD(T)": 52.7, "ZBL": 100.3, "Kr–C": 85.1, "Molière": 116.9}, {"distance_Å": 1.1, "r²SCAN": 27.9, "LDA": 25.64, "PBE0": 28.23, "ωB97M-V": 28.53, "Hartree–Fock": 31.92, "MP2": 27.94, "CCSD(T)": 28.82, "ZBL": 67.64, "Kr–C": 56.16, "Molière": 76.43}, {"distance_Å": 1.2, "r²SCAN": 13.25, "LDA": 11.18, "PBE0": 13.68, "ωB97M-V": 13.98, "Hartree–Fock": 17.53, "MP2": 13.3, "CCSD(T)": 14.16, "ZBL": 46.45, "Kr–C": 37.56, "Molière": 50.4}, {"distance_Å": 1.3, "r²SCAN": 4.47, "LDA": 2.574, "PBE0": 4.994, "ωB97M-V": 5.276, "Hartree–Fock": 8.915, "MP2": 4.526, "CCSD(T)": 5.36, "ZBL": 32.43, "Kr–C": 25.37, "Molière": 33.47}, {"distance_Å": 1.4, "r²SCAN": -0.563, "LDA": -2.324, "PBE0": 0.032, "ωB97M-V": 0.301, "Hartree–Fock": 4.005, "MP2": -0.483, "CCSD(T)": 0.298, "ZBL": 22.98, "Kr–C": 17.28, "Molière": 22.36}, {"distance_Å": 1.5, "r²SCAN": -3.235, "LDA": -4.892, "PBE0": -2.585, "ωB97M-V": -2.33, "Hartree–Fock": 1.431, "MP2": -3.123, "CCSD(T)": -2.405, "ZBL": 16.51, "Kr–C": 11.85, "Molière": 15.02}], "closest_approach": {"about": "The turning point of a head-on collision with that energy in the centre-of-mass frame, by interpolating each method's energies.", "values": [{"energy_eV": 1, "distance_Å": {"r²SCAN": 1.362, "LDA": 1.326, "PBE0": 1.375, "ωB97M-V": 1.382, "MP2": 1.363, "CCSD(T)": 1.382, "ZBL": 2.517, "Kr–C": 2.185, "Molière": 2.206}, "formulas'_errors_in_%_of_r²SCAN's_distance": {"ZBL": 84.8, "Kr–C": 60.4, "Molière": 62.0}, "of_the_methods_but_Hartree–Fock": {"spread_in_%_of_r²SCAN's_distance": 4.1, "against_ZBL": "all stop the atoms closer together"}}, {"energy_eV": 3, "distance_Å": {"r²SCAN": 1.324, "LDA": 1.293, "PBE0": 1.333, "ωB97M-V": 1.339, "Hartree–Fock": 1.431, "MP2": 1.325, "CCSD(T)": 1.339, "ZBL": 2.083, "Kr–C": 1.875, "Molière": 1.915}, "formulas'_errors_in_%_of_r²SCAN's_distance": {"ZBL": 57.4, "Kr–C": 41.7, "Molière": 44.7}, "of_the_methods_but_Hartree–Fock": {"spread_in_%_of_r²SCAN's_distance": 3.5, "against_ZBL": "all stop the atoms closer together"}}, {"energy_eV": 10, "distance_Å": {"r²SCAN": 1.231, "LDA": 1.211, "PBE0": 1.236, "ωB97M-V": 1.239, "Hartree–Fock": 1.284, "MP2": 1.232, "CCSD(T)": 1.241, "ZBL": 1.66, "Kr–C": 1.545, "Molière": 1.603}, "formulas'_errors_in_%_of_r²SCAN's_distance": {"ZBL": 34.8, "Kr–C": 25.5, "Molière": 30.2}, "of_the_methods_but_Hartree–Fock": {"spread_in_%_of_r²SCAN's_distance": 2.4, "against_ZBL": "all stop the atoms closer together"}}, {"energy_eV": 30, "distance_Å": {"r²SCAN": 1.089, "LDA": 1.078, "PBE0": 1.091, "ωB97M-V": 1.092, "Hartree–Fock": 1.111, "MP2": 1.089, "CCSD(T)": 1.094, "ZBL": 1.322, "Kr–C": 1.257, "Molière": 1.327}, "formulas'_errors_in_%_of_r²SCAN's_distance": {"ZBL": 21.4, "Kr–C": 15.4, "Molière": 21.9}, "of_the_methods_but_Hartree–Fock": {"spread_in_%_of_r²SCAN's_distance": 1.5, "against_ZBL": "all stop the atoms closer together"}}, {"energy_eV": 100, "distance_Å": {"r²SCAN": 0.884, "LDA": 0.879, "PBE0": 0.884, "ωB97M-V": 0.884, "Hartree–Fock": 0.888, "MP2": 0.884, "CCSD(T)": 0.885, "ZBL": 1.001, "Kr–C": 0.962, "Molière": 1.036}, "formulas'_errors_in_%_of_r²SCAN's_distance": {"ZBL": 13.3, "Kr–C": 8.9, "Molière": 17.3}, "of_the_methods_but_Hartree–Fock": {"spread_in_%_of_r²SCAN's_distance": 0.7, "against_ZBL": "all stop the atoms closer together"}}, {"energy_eV": 300, "distance_Å": {"r²SCAN": 0.688, "LDA": 0.686, "PBE0": 0.688, "ωB97M-V": 0.688, "Hartree–Fock": 0.689, "MP2": 0.688, "CCSD(T)": 0.689, "ZBL": 0.748, "Kr–C": 0.722, "Molière": 0.787}, "formulas'_errors_in_%_of_r²SCAN's_distance": {"ZBL": 8.6, "Kr–C": 5.0, "Molière": 14.3}, "of_the_methods_but_Hartree–Fock": {"spread_in_%_of_r²SCAN's_distance": 0.3, "against_ZBL": "all stop the atoms closer together"}}, {"energy_eV": 1000, "distance_Å": {"r²SCAN": 0.4897, "LDA": 0.4889, "PBE0": 0.4896, "ωB97M-V": 0.4898, "Hartree–Fock": 0.49, "MP2": 0.4898, "CCSD(T)": 0.4899, "ZBL": 0.516, "Kr–C": 0.501, "Molière": 0.538}, "formulas'_errors_in_%_of_r²SCAN's_distance": {"ZBL": 5.3, "Kr–C": 2.3, "Molière": 9.9}, "of_the_methods_but_Hartree–Fock": {"spread_in_%_of_r²SCAN's_distance": 0.2, "against_ZBL": "all stop the atoms closer together"}}, {"energy_eV": 3000, "distance_Å": {"r²SCAN": 0.3316, "LDA": 0.3313, "PBE0": 0.3316, "ωB97M-V": 0.3316, "Hartree–Fock": 0.3317, "MP2": 0.3316, "CCSD(T)": 0.3316, "ZBL": 0.3475, "Kr–C": 0.3382, "Molière": 0.3489}, "formulas'_errors_in_%_of_r²SCAN's_distance": {"ZBL": 4.8, "Kr–C": 2.0, "Molière": 5.2}, "of_the_methods_but_Hartree–Fock": {"spread_in_%_of_r²SCAN's_distance": 0.1, "against_ZBL": "all stop the atoms closer together"}}]}, "momentum_transfer_cross_section": {"about": "The classical scattering integral of 1 − cos θ over the impact area, at that energy in the centre-of-mass frame, by our own quadrature. A calculated curve counts only where it's positive, so the pair's attraction is left out. The nuclear stopping is the energy that the moving atom loses to one at rest, integrated over the impact area, and so is that area times half its loss in a head-on collision. It's for the elements' mean masses, and leaves out electronic stopping.", "values": [{"energy_eV": 100, "area_Å²": {"r²SCAN": 2.85, "LDA": 2.81, "PBE0": 2.85, "ωB97M-V": 2.86, "MP2": 2.85, "CCSD(T)": 2.86, "ZBL": 3.74, "Kr–C": 3.44, "Molière": 3.94}, "formulas'_errors_in_%_of_r²SCAN's_area": {"ZBL": 31.1, "Kr–C": 20.8, "Molière": 38.2}, "nuclear_stopping": {"O on Pt": {"energy_in_the_laboratory_eV": 108, "eV_Å²": {"r²SCAN": 43.2, "ZBL": 56.7}}, "Pt on O": {"energy_in_the_laboratory_eV": 1319, "eV_Å²": {"r²SCAN": 527.0, "ZBL": 691.0}}}}, {"energy_eV": 300, "area_Å²": {"r²SCAN": 1.79, "LDA": 1.78, "PBE0": 1.79, "ωB97M-V": 1.79, "MP2": 1.79, "CCSD(T)": 1.79, "ZBL": 2.15, "Kr–C": 2.01, "Molière": 2.37}, "formulas'_errors_in_%_of_r²SCAN's_area": {"ZBL": 20.4, "Kr–C": 12.2, "Molière": 32.4}, "nuclear_stopping": {"O on Pt": {"energy_in_the_laboratory_eV": 325, "eV_Å²": {"r²SCAN": 81.4, "ZBL": 98.0}}, "Pt on O": {"energy_in_the_laboratory_eV": 3958, "eV_Å²": {"r²SCAN": 993.0, "ZBL": 1190.0}}}}, {"energy_eV": 1000, "area_Å²": {"r²SCAN": 0.955, "LDA": 0.952, "PBE0": 0.955, "ωB97M-V": 0.955, "MP2": 0.956, "CCSD(T)": 0.956, "ZBL": 1.07, "Kr–C": 1.01, "Molière": 1.19}, "formulas'_errors_in_%_of_r²SCAN's_area": {"ZBL": 12.3, "Kr–C": 5.6, "Molière": 24.4}, "nuclear_stopping": {"O on Pt": {"energy_in_the_laboratory_eV": 1082, "eV_Å²": {"r²SCAN": 145.0, "ZBL": 163.0}}, "Pt on O": {"energy_in_the_laboratory_eV": 13194, "eV_Å²": {"r²SCAN": 1770.0, "ZBL": 1980.0}}}}, {"energy_eV": 3000, "area_Å²": {"r²SCAN": 0.466, "LDA": 0.465, "PBE0": 0.466, "ωB97M-V": 0.466, "MP2": 0.466, "CCSD(T)": 0.466, "ZBL": 0.512, "Kr–C": 0.485, "Molière": 0.541}, "formulas'_errors_in_%_of_r²SCAN's_area": {"ZBL": 9.9, "Kr–C": 4.1, "Molière": 16.0}, "nuclear_stopping": {"O on Pt": {"energy_in_the_laboratory_eV": 3246, "eV_Å²": {"r²SCAN": 212.0, "ZBL": 233.0}}, "Pt on O": {"energy_in_the_laboratory_eV": 39581, "eV_Å²": {"r²SCAN": 2590.0, "ZBL": 2840.0}}}}]}, "electronic_states": {"about": "In r²SCAN. The screening is the energy as a share of the bare nuclei's repulsion. The spin is the excess of electrons with one spin over those with the other, or 2S. Where S² is well over S(S + 1), the determinant mixes several spin states, and its spin needn't be the true ground state's. Other methods' spins are given where their lowest configuration's differs. A dipole is positive if the second atom's end is. The next configuration's energy is over the lowest's, and is given only where one that was run lies within 1 eV. It has to differ in its numbers of σ, π, δ or φ electrons, or of doubly filled orbitals.", "values": [{"distance_Å": 0.2, "screening": 0.217, "electrons": "30 σ, 36 π, 16 δ, 4 φ", "spin": 0, "S²": 0.0, "highest_filled_level_eV": -6.38, "dipole_D": 0.49, "starts_tried": 4}, {"distance_Å": 0.25, "screening": 0.167, "electrons": "30 σ, 36 π, 16 δ, 4 φ", "spin": 0, "S²": 0.0, "highest_filled_level_eV": -6.34, "dipole_D": 0.12, "starts_tried": 5}, {"distance_Å": 0.3, "screening": 0.13, "electrons": "30 σ, 36 π, 16 δ, 4 φ", "spin": 0, "S²": 0.0, "highest_filled_level_eV": -5.8, "dipole_D": 0.75, "starts_tried": 8}, {"distance_Å": 0.35, "screening": 0.101, "electrons": "31 σ, 35 π, 16 δ, 4 φ", "spin": 2, "S²": 2.01, "highest_filled_level_eV": -5.34, "dipole_D": 0.94, "next_configuration_eV": 0.4, "starts_tried": 11}, {"distance_Å": 0.4, "screening": 0.0801, "electrons": "31 σ, 35 π, 16 δ, 4 φ", "spin": 2, "S²": 2.01, "highest_filled_level_eV": -5.16, "dipole_D": 0.53, "next_configuration_eV": 0.84, "starts_tried": 11}, {"distance_Å": 0.45, "screening": 0.0644, "electrons": "31 σ, 35 π, 16 δ, 4 φ", "spin": 2, "S²": 2.01, "highest_filled_level_eV": -4.91, "dipole_D": -0.15, "next_configuration_eV": 0.58, "starts_tried": 11}, {"distance_Å": 0.5, "screening": 0.0521, "electrons": "32 σ, 34 π, 16 δ, 4 φ", "spin": 2, "S²": 2.02, "highest_filled_level_eV": -4.48, "dipole_D": -3.97, "next_configuration_eV": 0.02, "starts_tried": 14}, {"distance_Å": 0.6, "screening": 0.0339, "electrons": "32 σ, 34 π, 16 δ, 4 φ", "spin": 2, "S²": 2.02, "highest_filled_level_eV": -5.31, "dipole_D": -3.18, "starts_tried": 12}, {"distance_Å": 0.7, "screening": 0.0218, "electrons": "32 σ, 34 π, 16 δ, 4 φ", "spin": 2, "S²": 2.02, "highest_filled_level_eV": -4.86, "dipole_D": -2.7, "starts_tried": 12}, {"distance_Å": 0.8, "screening": 0.0141, "electrons": "32 σ, 34 π, 16 δ, 4 φ", "spin": 2, "S²": 2.01, "highest_filled_level_eV": -4.59, "dipole_D": -2.74, "next_configuration_eV": 0.95, "starts_tried": 11}, {"distance_Å": 0.9, "screening": 0.00914, "electrons": "32 σ, 34 π, 16 δ, 4 φ", "spin": 2, "S²": 2.0, "highest_filled_level_eV": -4.38, "dipole_D": -2.8, "next_configuration_eV": 0.88, "starts_tried": 12}, {"distance_Å": 1.0, "screening": 0.00577, "electrons": "32 σ, 34 π, 16 δ, 4 φ", "spin": 2, "S²": 2.01, "highest_filled_level_eV": -4.33, "dipole_D": -2.5, "next_configuration_eV": 0.94, "starts_tried": 10}, {"distance_Å": 1.1, "screening": 0.00342, "electrons": "32 σ, 34 π, 16 δ, 4 φ", "spin": 2, "S²": 2.01, "highest_filled_level_eV": -4.56, "dipole_D": -1.74, "starts_tried": 10}, {"distance_Å": 1.2, "screening": 0.00177, "electrons": "32 σ, 34 π, 16 δ, 4 φ", "spin": 2, "S²": 2.02, "highest_filled_level_eV": -5.05, "dipole_D": -0.82, "starts_tried": 20}, {"distance_Å": 1.3, "screening": 0.000647, "electrons": "32 σ, 34 π, 16 δ, 4 φ", "spin": 2, "S²": 2.02, "highest_filled_level_eV": -5.63, "dipole_D": 0.04, "starts_tried": 20}, {"distance_Å": 1.4, "screening": -8.77e-05, "electrons": "32 σ, 34 π, 16 δ, 4 φ", "spin": 2, "S²": 2.03, "highest_filled_level_eV": -6.18, "dipole_D": 0.78, "starts_tried": 28}, {"distance_Å": 1.5, "screening": -0.00054, "electrons": "32 σ, 34 π, 16 δ, 4 φ", "spin": 2, "S²": 2.03, "highest_filled_level_eV": -6.61, "dipole_D": 1.39, "starts_tried": 30}]}, "convergence_with_the_basis": [{"distance_Å": 0.35, "r²SCAN_eV": {"double_zeta": 2616.4, "triple_zeta": 2597.0, "quadruple_zeta": 2594.9}, "triple_over_quadruple_in_%": 0.1}, {"distance_Å": 0.7, "r²SCAN_eV": {"double_zeta": 286.3, "triple_zeta": 280.1, "quadruple_zeta": 279.0}, "triple_over_quadruple_in_%": 0.4}, {"distance_Å": 1.1, "r²SCAN_eV": {"double_zeta": 28.77, "triple_zeta": 27.9, "quadruple_zeta": 27.74}, "triple_over_quadruple_in_%": 0.6}, {"distance_Å": 1.3, "r²SCAN_eV": {"double_zeta": 4.782, "triple_zeta": 4.47, "quadruple_zeta": 4.432}, "triple_over_quadruple_in_%": 0.9}], "against_VASP": {"about": "How close VASP's PAW files can come. These are other runs than those above: r²SCAN without spin and with Fermi smearing of 0.3 eV, for the pair and its atoms, so that both codes treat spin and occupations alike. The values are free energies. VASP had its PBE-made files, a cubic box of 11 Å and the stated cutoff. Its error is against PySCF with all electrons, and includes those of its frozen cores, its overlapping spheres, its cutoff and its box, and that of PySCF's basis. The box's reached 3.5% in tests with Cs, at 3 eV. VASP's error is given as a percentage only where the all-electron repulsion is over 3 eV. A null is a run that didn't converge or finish, as VASP's may not where its spheres overlap far.", "values": [{"distance_Å": 0.8, "all_electrons_eV": 157.2, "VASP_eV": {"O and Pt at 400 eV": 132.6, "O and Pt_pv at 400 eV": 181.5, "O_h_GW and Pt_sv_GW at 900 eV": 171.3}, "error_in_%": {"O and Pt at 400 eV": -15.6, "O and Pt_pv at 400 eV": 15.4, "O_h_GW and Pt_sv_GW at 900 eV": 9.0}}, {"distance_Å": 0.9, "all_electrons_eV": 89.75, "VASP_eV": {"O and Pt at 400 eV": 80.71, "O and Pt_pv at 400 eV": 104.8, "O_h_GW and Pt_sv_GW at 900 eV": 99.62}, "error_in_%": {"O and Pt at 400 eV": -10.1, "O and Pt_pv at 400 eV": 16.8, "O_h_GW and Pt_sv_GW at 900 eV": 11.0}}, {"distance_Å": 1.0, "all_electrons_eV": 50.36, "VASP_eV": {"O and Pt at 400 eV": 47.44, "O and Pt_pv at 400 eV": 57.95, "O_h_GW and Pt_sv_GW at 900 eV": 56.44}, "error_in_%": {"O and Pt at 400 eV": -5.8, "O and Pt_pv at 400 eV": 15.1, "O_h_GW and Pt_sv_GW at 900 eV": 12.1}}, {"distance_Å": 1.1, "all_electrons_eV": 26.51, "VASP_eV": {"O and Pt at 400 eV": 25.81, "O and Pt_pv at 400 eV": 29.83, "O_h_GW and Pt_sv_GW at 900 eV": 29.7}, "error_in_%": {"O and Pt at 400 eV": -2.7, "O and Pt_pv at 400 eV": 12.5, "O_h_GW and Pt_sv_GW at 900 eV": 12.0}}, {"distance_Å": 1.2, "all_electrons_eV": 11.95, "VASP_eV": {"O and Pt at 400 eV": 11.99, "O and Pt_pv at 400 eV": 13.35, "O_h_GW and Pt_sv_GW at 900 eV": 13.29}, "error_in_%": {"O and Pt at 400 eV": 0.3, "O and Pt_pv at 400 eV": 11.7, "O_h_GW and Pt_sv_GW at 900 eV": 11.2}}, {"distance_Å": 1.3, "all_electrons_eV": 3.237, "VASP_eV": {"O and Pt at 400 eV": 3.491, "O and Pt_pv at 400 eV": 3.876, "O_h_GW and Pt_sv_GW at 900 eV": 3.727}, "error_in_%": {"O and Pt at 400 eV": 7.8, "O and Pt_pv at 400 eV": 19.7, "O_h_GW and Pt_sv_GW at 900 eV": 15.1}}, {"distance_Å": 1.4, "all_electrons_eV": -1.76, "VASP_eV": {"O and Pt at 400 eV": -1.476, "O and Pt_pv at 400 eV": -1.418, "O_h_GW and Pt_sv_GW at 900 eV": -1.554}}, {"distance_Å": 1.5, "all_electrons_eV": -4.42, "VASP_eV": {"O and Pt at 400 eV": -4.167, "O and Pt_pv at 400 eV": -4.215, "O_h_GW and Pt_sv_GW at 900 eV": -4.303}}, {"distance_Å": 1.6, "all_electrons_eV": -5.649, "VASP_eV": {"O and Pt at 400 eV": -5.445, "O and Pt_pv at 400 eV": -5.52, "O_h_GW and Pt_sv_GW at 900 eV": -5.567}}, {"distance_Å": 1.8, "all_electrons_eV": -5.935, "VASP_eV": {"O and Pt at 400 eV": -5.816, "O and Pt_pv at 400 eV": -5.873, "O_h_GW and Pt_sv_GW at 900 eV": -5.884}}, {"distance_Å": 2.0, "all_electrons_eV": -5.101, "VASP_eV": {"O and Pt at 400 eV": -5.037, "O and Pt_pv at 400 eV": -5.062, "O_h_GW and Pt_sv_GW at 900 eV": -5.065}}]}, "run_times": ["a free atom's levels in PySCF, in r²SCAN and then Hartree–Fock, to choose its frozen core, 2 runs (1 atoms): 2 to 10 s each on 16 vCPUs (AMD EPYC).", "all-electron runs of a free atom in PySCF: a search of its configurations in r²SCAN, and then LDA, PBE0, ωB97M-V, Hartree–Fock, MP2 and CCSD(T), 2 runs (1 atoms): 7 to 421 s each on 16 vCPUs (AMD EPYC).", "all-electron runs of the pair at each distance in PySCF: a search of its configurations in r²SCAN, and then LDA, PBE0, ωB97M-V, Hartree–Fock, MP2 and CCSD(T) (2 atoms): 1,713 s on 32 vCPUs (AMD EPYC).", "a search of the pair's configurations, in all-electron Hartree–Fock in PySCF (2 atoms): 835 s on 16 vCPUs (Intel Xeon).", "all-electron runs of a free atom in PySCF, from each high-spin filling of its s and d orbitals: r²SCAN, LDA, PBE0, ωB97M-V, Hartree–Fock, MP2 and CCSD(T) (1 atoms): 360 s on 16 vCPUs (AMD EPYC).", "all-electron r²SCAN single points without spin in PySCF, of the pair and its atoms (2 atoms): 102 s on 16 vCPUs (AMD EPYC)."]}